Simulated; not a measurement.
{"formula": "FeP4", "space_group": "P2_1/c", "property": "infrared spectrum", "method": {"name": "r²SCAN, from the harmonic vibrations at Γ and the Born charges", "program": "dft", "known_error": "In our tests of r²SCAN on 200 measured infrared and Raman lines of 41 crystals, half of the frequencies were within 1.6% and nine in ten within 7%, soft ones worst, but no intensity was compared with a measurement."}, "notes": ["By symmetry, the optical modes are 21Ag + 21Bg, seen in Raman spectra alone; and 23Au + 22Bu, seen in infrared spectra alone.", "Only a few kinds of bond are examined in naming a mode's motion, so it may also stretch others.", "The lines are at their harmonic, transverse frequencies. Stability away from Γ wasn't calculated. Intensities are areas, averaged over directions and for a mole of the formula as it's written. A relative one has the largest as 100, and is null where symmetry forbids the line. Brackets give the direction of the field that is absorbed. Only the main shares of the kinetic energy are given.", "The remaining notes are on the crystal's structure and ground state.", "A real form can lie above another if it is made at high pressure or temperature. DFT can also misrank two forms, as r²SCAN puts rutile above anatase, and hcp Co above bcc.", "r²SCAN puts the magnetic metals Cr, Fe and Co too low in energy beside many of their compounds, so one that has been made can seem unstable, most of all where that element is among its competing phases.", "The gap in r²SCAN is typically 20 to 30% too narrow, by our tests."], "caution": "Some of these results are doubtful; see the notes after them.", "values": {"infrared_active_lines": 45, "strongest_line_cm-1": 364, "its_intensity_km_per_mol": 455, "total_intensity_km_per_mol": 1986, "highest_polar_longitudinal_frequency_cm-1": 521, "lines": [{"frequency_cm-1": 128, "symmetry": "Ag", "relative_intensity": null, "raman_active": true, "kinetic_energy": "P 72%, Fe 28%"}, {"frequency_cm-1": 131, "symmetry": "Au (∥ b)", "relative_intensity": 0, "raman_active": false, "kinetic_energy": "P 70%, Fe 30%"}, {"frequency_cm-1": 139, "symmetry": "Au (∥ b)", "relative_intensity": 0, "raman_active": false, "kinetic_energy": "P 67%, Fe 33%"}, {"frequency_cm-1": 141, "symmetry": "Ag", "relative_intensity": null, "raman_active": true, "kinetic_energy": "P 72%, Fe 28%"}, {"frequency_cm-1": 185, "symmetry": "Bu (⊥ b)", "relative_intensity": 0, "raman_active": false, "kinetic_energy": "P 60%, Fe 40%"}, {"frequency_cm-1": 193, "symmetry": "Bg", "relative_intensity": null, "raman_active": true, "kinetic_energy": "P 66%, Fe 34%"}, {"frequency_cm-1": 202, "symmetry": "Bu (⊥ b)", "relative_intensity": 0, "raman_active": false, "kinetic_energy": "P 75%, Fe 25%"}, {"frequency_cm-1": 214, "symmetry": "Bg", "relative_intensity": null, "raman_active": true, "kinetic_energy": "P 82%, Fe 18%"}, {"frequency_cm-1": 217, "symmetry": "Ag", "relative_intensity": null, "raman_active": true, "kinetic_energy": "P 99%"}, {"frequency_cm-1": 221, "symmetry": "Au (∥ b)", "relative_intensity": 6, "raman_active": false, "kinetic_energy": "P 81%, Fe 19%"}, {"frequency_cm-1": 224, "symmetry": "Bu (⊥ b)", "relative_intensity": 0, "raman_active": false, "kinetic_energy": "P 68%, Fe 32%"}, {"frequency_cm-1": 227, "symmetry": "Bg", "relative_intensity": null, "raman_active": true, "kinetic_energy": "P 99%"}, {"frequency_cm-1": 230, "symmetry": "Au (∥ b)", "relative_intensity": 4, "raman_active": false, "kinetic_energy": "P 78%, Fe 22%"}, {"frequency_cm-1": 236, "symmetry": "Bg", "relative_intensity": null, "raman_active": true, "kinetic_energy": "P 70%, Fe 30%"}, {"frequency_cm-1": 240, "symmetry": "Bu (⊥ b)", "relative_intensity": 10, "raman_active": false, "kinetic_energy": "P 82%, Fe 18%"}, {"frequency_cm-1": 242, "symmetry": "Bg", "relative_intensity": null, "raman_active": true, "kinetic_energy": "P 62%, Fe 38%"}, {"frequency_cm-1": 243, "symmetry": "Ag", "relative_intensity": null, "raman_active": true, "kinetic_energy": "P 71%, Fe 29%"}, {"frequency_cm-1": 244, "symmetry": "Au (∥ b)", "relative_intensity": 0, "raman_active": false, "kinetic_energy": "Fe 50%, P 50%"}, {"frequency_cm-1": 251, "symmetry": "Bu (⊥ b)", "relative_intensity": 0, "raman_active": false, "kinetic_energy": "P 76%, Fe 24%"}, {"frequency_cm-1": 252, "symmetry": "Ag", "relative_intensity": null, "raman_active": true, "kinetic_energy": "P 87%"}, {"frequency_cm-1": 254, "symmetry": "Bg", "relative_intensity": null, "raman_active": true, "kinetic_energy": "P 82%, Fe 18%"}, {"frequency_cm-1": 257, "symmetry": "Au (∥ b)", "relative_intensity": 2, "raman_active": false, "kinetic_energy": "P 85%"}, {"frequency_cm-1": 267, "symmetry": "Bu (⊥ b)", "relative_intensity": 3, "raman_active": false, "kinetic_energy": "P 75%, Fe 25%"}, {"frequency_cm-1": 280, "symmetry": "Bu (⊥ b)", "relative_intensity": 1, "raman_active": false, "kinetic_energy": "P 55%, Fe 45%"}, {"frequency_cm-1": 281, "symmetry": "Bg", "relative_intensity": null, "raman_active": true, "kinetic_energy": "P 90%"}, {"frequency_cm-1": 282, "symmetry": "Au (∥ b)", "relative_intensity": 0, "raman_active": false, "kinetic_energy": "P 75%, Fe 25%"}, {"frequency_cm-1": 286, "symmetry": "Ag", "relative_intensity": null, "raman_active": true, "kinetic_energy": "P 61%, Fe 39%"}, {"frequency_cm-1": 297, "symmetry": "Bu (⊥ b)", "relative_intensity": 11, "raman_active": false, "kinetic_energy": "P 74%, Fe 26%"}, {"frequency_cm-1": 297, "symmetry": "Au (∥ b)", "relative_intensity": 0, "raman_active": false, "kinetic_energy": "P 70%, Fe 30%"}, {"frequency_cm-1": 299, "symmetry": "Ag", "relative_intensity": null, "raman_active": true, "kinetic_energy": "P 95%", "motion": "stretches Fe–P"}, {"frequency_cm-1": 300, "symmetry": "Au (∥ b)", "relative_intensity": 3, "raman_active": false, "kinetic_energy": "P 56%, Fe 44%"}, {"frequency_cm-1": 308, "symmetry": "Ag", "relative_intensity": null, "raman_active": true, "kinetic_energy": "P 84%, Fe 16%"}, {"frequency_cm-1": 310, "symmetry": "Bg", "relative_intensity": null, "raman_active": true, "kinetic_energy": "P 93%"}, {"frequency_cm-1": 316, "symmetry": "Bu (⊥ b)", "relative_intensity": 4, "raman_active": false, "kinetic_energy": "P 84%, Fe 16%", "motion": "stretches Fe–P"}, {"frequency_cm-1": 317, "symmetry": "Au (∥ b)", "relative_intensity": 16, "raman_active": false, "kinetic_energy": "P 74%, Fe 26%", "motion": "stretches Fe–P"}, {"frequency_cm-1": 321, "symmetry": "Ag", "relative_intensity": null, "raman_active": true, "kinetic_energy": "P 78%, Fe 22%", "motion": "stretches Fe–P"}, {"frequency_cm-1": 324, "symmetry": "Bg", "relative_intensity": null, "raman_active": true, "kinetic_energy": "P 84%, Fe 16%", "motion": "stretches Fe–P"}, {"frequency_cm-1": 326, "symmetry": "Au (∥ b)", "relative_intensity": 3, "raman_active": false, "kinetic_energy": "Fe 73%, P 27%", "motion": "stretches Fe–P"}, {"frequency_cm-1": 326, "symmetry": "Bu (⊥ b)", "relative_intensity": 6, "raman_active": false, "kinetic_energy": "P 58%, Fe 42%", "motion": "stretches Fe–P"}, {"frequency_cm-1": 331, "symmetry": "Ag", "relative_intensity": null, "raman_active": true, "kinetic_energy": "P 69%, Fe 31%"}, {"frequency_cm-1": 339, "symmetry": "Bu (⊥ b)", "relative_intensity": 92, "raman_active": false, "kinetic_energy": "Fe 55%, P 45%", "motion": "stretches Fe–P"}, {"frequency_cm-1": 339, "symmetry": "Au (∥ b)", "relative_intensity": 0, "raman_active": false, "kinetic_energy": "P 50%, Fe 50%", "motion": "stretches Fe–P"}, {"frequency_cm-1": 345, "symmetry": "Bg", "relative_intensity": null, "raman_active": true, "kinetic_energy": "P 94%", "motion": "stretches Fe–P"}, {"frequency_cm-1": 349, "symmetry": "Bg", "relative_intensity": null, "raman_active": true, "kinetic_energy": "P 58%, Fe 42%", "motion": "stretches Fe–P"}, {"frequency_cm-1": 350, "symmetry": "Ag", "relative_intensity": null, "raman_active": true, "kinetic_energy": "P 63%, Fe 37%", "motion": "stretches Fe–P"}, {"frequency_cm-1": 351, "symmetry": "Au (∥ b)", "relative_intensity": 53, "raman_active": false, "kinetic_energy": "P 71%, Fe 29%", "motion": "stretches Fe–P"}, {"frequency_cm-1": 356, "symmetry": "Ag", "relative_intensity": null, "raman_active": true, "kinetic_energy": "P 94%", "motion": "stretches Fe–P"}, {"frequency_cm-1": 360, "symmetry": "Au (∥ b)", "relative_intensity": 15, "raman_active": false, "kinetic_energy": "P 80%, Fe 20%", "motion": "stretches Fe–P"}, {"frequency_cm-1": 363, "symmetry": "Bu (⊥ b)", "relative_intensity": 7, "raman_active": false, "kinetic_energy": "P 84%, Fe 16%", "motion": "stretches Fe–P"}, {"frequency_cm-1": 364, "symmetry": "Bu (⊥ b)", "relative_intensity": 100, "raman_active": false, "kinetic_energy": "Fe 58%, P 42%", "motion": "stretches Fe–P"}, {"frequency_cm-1": 370, "symmetry": "Bg", "relative_intensity": null, "raman_active": true, "kinetic_energy": "P 79%, Fe 21%", "motion": "stretches Fe–P"}, {"frequency_cm-1": 378, "symmetry": "Au (∥ b)", "relative_intensity": 7, "raman_active": false, "kinetic_energy": "P 65%, Fe 35%", "motion": "stretches Fe–P"}, {"frequency_cm-1": 378, "symmetry": "Bg", "relative_intensity": null, "raman_active": true, "kinetic_energy": "P 82%, Fe 18%", "motion": "stretches Fe–P and P–P"}, {"frequency_cm-1": 379, "symmetry": "Bu (⊥ b)", "relative_intensity": 13, "raman_active": false, "kinetic_energy": "P 57%, Fe 43%", "motion": "stretches Fe–P"}, {"frequency_cm-1": 382, "symmetry": "Ag", "relative_intensity": null, "raman_active": true, "kinetic_energy": "P 88%", "motion": "stretches Fe–P and P–P"}, {"frequency_cm-1": 389, "symmetry": "Au (∥ b)", "relative_intensity": 24, "raman_active": false, "kinetic_energy": "P 80%, Fe 20%", "motion": "stretches Fe–P and P–P"}, {"frequency_cm-1": 394, "symmetry": "Bu (⊥ b)", "relative_intensity": 7, "raman_active": false, "kinetic_energy": "P 83%, Fe 17%", "motion": "stretches P–P and Fe–P"}, {"frequency_cm-1": 399, "symmetry": "Ag", "relative_intensity": null, "raman_active": true, "kinetic_energy": "P 88%", "motion": "stretches P–P and Fe–P"}, {"frequency_cm-1": 409, "symmetry": "Bu (⊥ b)", "relative_intensity": 12, "raman_active": false, "kinetic_energy": "P 70%, Fe 30%", "motion": "stretches Fe–P"}, {"frequency_cm-1": 413, "symmetry": "Au (∥ b)", "relative_intensity": 5, "raman_active": false, "kinetic_energy": "P 81%, Fe 19%", "motion": "stretches Fe–P"}, {"frequency_cm-1": 413, "symmetry": "Bg", "relative_intensity": null, "raman_active": true, "kinetic_energy": "P 97%", "motion": "stretches P–P"}, {"frequency_cm-1": 417, "symmetry": "Ag", "relative_intensity": null, "raman_active": true, "kinetic_energy": "P 95%", "motion": "stretches P–P"}, {"frequency_cm-1": 424, "symmetry": "Bg", "relative_intensity": null, "raman_active": true, "kinetic_energy": "P 87%", "motion": "stretches P–P"}, {"frequency_cm-1": 432, "symmetry": "Au (∥ b)", "relative_intensity": 1, "raman_active": false, "kinetic_energy": "P 94%", "motion": "stretches P–P"}, {"frequency_cm-1": 437, "symmetry": "Bu (⊥ b)", "relative_intensity": 3, "raman_active": false, "kinetic_energy": "P 90%", "motion": "stretches P–P"}, {"frequency_cm-1": 438, "symmetry": "Bg", "relative_intensity": null, "raman_active": true, "kinetic_energy": "P 87%", "motion": "stretches P–P"}, {"frequency_cm-1": 443, "symmetry": "Ag", "relative_intensity": null, "raman_active": true, "kinetic_energy": "P 95%", "motion": "stretches P–P"}, {"frequency_cm-1": 447, "symmetry": "Bu (⊥ b)", "relative_intensity": 4, "raman_active": false, "kinetic_energy": "P 98%", "motion": "stretches P–P"}, {"frequency_cm-1": 447, "symmetry": "Au (∥ b)", "relative_intensity": 0, "raman_active": false, "kinetic_energy": "P 90%", "motion": "stretches P–P and Fe–P"}, {"frequency_cm-1": 450, "symmetry": "Bg", "relative_intensity": null, "raman_active": true, "kinetic_energy": "P 98%", "motion": "stretches P–P"}, {"frequency_cm-1": 451, "symmetry": "Bu (⊥ b)", "relative_intensity": 9, "raman_active": false, "kinetic_energy": "P 96%", "motion": "stretches P–P"}, {"frequency_cm-1": 453, "symmetry": "Ag", "relative_intensity": null, "raman_active": true, "kinetic_energy": "P 97%", "motion": "stretches P–P"}, {"frequency_cm-1": 467, "symmetry": "Au (∥ b)", "relative_intensity": 4, "raman_active": false, "kinetic_energy": "P 97%", "motion": "stretches P–P"}, {"frequency_cm-1": 468, "symmetry": "Ag", "relative_intensity": null, "raman_active": true, "kinetic_energy": "P 99%", "motion": "stretches P–P"}, {"frequency_cm-1": 470, "symmetry": "Au (∥ b)", "relative_intensity": 1, "raman_active": false, "kinetic_energy": "P 98%", "motion": "stretches P–P"}, {"frequency_cm-1": 471, "symmetry": "Bu (⊥ b)", "relative_intensity": 0, "raman_active": false, "kinetic_energy": "P 99%", "motion": "stretches P–P"}, {"frequency_cm-1": 473, "symmetry": "Bg", "relative_intensity": null, "raman_active": true, "kinetic_energy": "P 99%", "motion": "stretches P–P"}, {"frequency_cm-1": 475, "symmetry": "Ag", "relative_intensity": null, "raman_active": true, "kinetic_energy": "P 98%", "motion": "stretches P–P"}, {"frequency_cm-1": 486, "symmetry": "Bg", "relative_intensity": null, "raman_active": true, "kinetic_energy": "P 100%", "motion": "stretches P–P"}, {"frequency_cm-1": 489, "symmetry": "Au (∥ b)", "relative_intensity": 4, "raman_active": false, "kinetic_energy": "P 96%", "motion": "stretches P–P and Fe–P"}, {"frequency_cm-1": 490, "symmetry": "Bu (⊥ b)", "relative_intensity": 2, "raman_active": false, "kinetic_energy": "P 95%", "motion": "stretches P–P and Fe–P"}, {"frequency_cm-1": 509, "symmetry": "Ag", "relative_intensity": null, "raman_active": true, "kinetic_energy": "P 95%", "motion": "stretches P–P and Fe–P"}, {"frequency_cm-1": 512, "symmetry": "Bg", "relative_intensity": null, "raman_active": true, "kinetic_energy": "P 94%", "motion": "stretches P–P and Fe–P"}, {"frequency_cm-1": 513, "symmetry": "Bu (⊥ b)", "relative_intensity": 0, "raman_active": false, "kinetic_energy": "P 97%", "motion": "stretches P–P"}, {"frequency_cm-1": 515, "symmetry": "Ag", "relative_intensity": null, "raman_active": true, "kinetic_energy": "P 99%", "motion": "stretches P–P"}, {"frequency_cm-1": 521, "symmetry": "Bg", "relative_intensity": null, "raman_active": true, "kinetic_energy": "P 98%", "motion": "stretches P–P"}, {"frequency_cm-1": 521, "symmetry": "Au (∥ b)", "relative_intensity": 0, "raman_active": false, "kinetic_energy": "P 96%", "motion": "stretches P–P"}]}, "structure": {"cell": {"a": 4.615, "b": 13.641, "c": 6.997, "beta": 101.57}, "sites": [["Fe", "2a", 0, 0, 0], ["Fe", "4e", 0.1426, 0.1695, 0.3812], ["P", "4e", 0.0725, 0.7249, 0.8644], ["P", "4e", 0.1961, 0.5535, 0.2506], ["P", "4e", 0.2636, 0.6129, 0.6953], ["P", "4e", 0.3455, 0.1072, 0.1465], ["P", "4e", 0.3686, 0.056, 0.5706], ["P", "4e", 0.4927, 0.2195, 0.9686]], "relaxed_in": "r²SCAN", "starting_structure": "a calculated one from the Materials Project"}, "ground_state": {"method": "r²SCAN", "program": "dft", "energy_above_hull_meV_per_atom": 6, "magnetic_order": "none"}, "notes_on_the_results": {"notes": ["The second strongest line, at 339 cm⁻¹, is 92% as strong as the strongest, so a small error could make them change places.", "The Born charges, as means over directions and each element's atoms, are −4.99 for Fe and 1.25 for P. A line's dipole needn't follow from the mean Born charges, since their principal values run from −6.05 to −3.93 for Fe and from 0.46 to 2.12 for P.", "The remaining notes are on the crystal's structure and ground state.", "The crystal lies 6 meV per atom above another structure of this formula, a measured one (COD 1539808) in space group C2/c."]}, "run_times": {"this_property": ["r²SCAN DFPT Γ-point phonons, permittivity and Born charges with their ground state (30 atoms, 56 k-points, further k-points of its own for the field's response): 2.9 min on 16 vCPUs (AMD EPYC)."]}}